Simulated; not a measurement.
{"material": "amorphous SiO₂/largely crystalline HfO₂ with an oxide layer of 75% Po and 25% Dy", "family": "dipole layers between amorphous silica and largely crystalline hafnia", "design": {"dopant": "Dy", "codopant": "Po", "share": 75}, "added_cations_1e14_per_cm2": {"Dy": 1.81, "Po": 5.44}, "method": "Learned potentials made this structure. NEP89 quenched the two films, and PET-MAD relaxed them, and then, with every mass set to 25 u, melted the middle of the stack at 5000 K, held it at 3200 K for 4.5 ps, cooled it to 1400 K in 9 ps and then to 100 K, and relaxed it. r²SCAN in our DFT code at 500 eV (PAW, Γ point, dipole correction) then relaxed it for up to 12 steps, towards 0.12 eV/Å. Atoms tagged 0 stayed where the potentials put them, and those tagged 2 moved as one body. The undoped stacks' and crystalline oxides' values were calculated beforehand in our DFT code, with the same PAW files. A threshold shift is the vacuum step of a blank, which is the same stack with a layer of HfO₂, less this stack's. The learned potential is poor for open 4f shells, so it melted Y in place of Dy, and only the DFT relaxation tells the two apart. There Dy is trivalent, with its 4f electrons held in the core, so their levels are left out of the gap.", "check_against_measurements": "This method missed its check: for six elements, differences between mean shifts were 0.32 V off, where 0.25 was allowed and predicting no change gives 0.44. That supports a large change's direction, and not its size. The other quantities are unchecked. Measured with Dy alone, in other stacks: about −0.25 V from a 1 nm cap, of which an unknown share reached the interface (Van Elshocht et al., Journal of Vacuum Science and Technology B 27, 209, 2009). No measured shift was compared for Po.", "limits": "There is no silicon channel, gate metal or fixed charge, and the layer was put at the interface by hand. The potentials have no explicit long-range electrostatics. PET-MAD's energies favour large dipoles more than r²SCAN's do, so it probably exaggerates differences between layers. The slab's free faces can set its gap. The melt's height is fixed by an assumed volume for each oxide, which the added thickness mostly repeats.", "note": "This is one small glass. Its step scatters from glass to glass by 0.6 to 1.2 V, depending on the layer, so only the mean of many is a prediction. A state's shares are as our DFT code divides it among the atoms, and another division would give other shares.", "caution": "Some of these results are doubtful; see the notes after them.", "zero_of_the_shifts": "The blank only adds HfO₂ to HfO₂, which should shift nothing, yet its vacuum step lies 0.26 ± 0.05 V from that of the stack with no layer, for an unknown cause. So the zero of these shifts is unsure by about that much, and those from the blank were mostly more negative than the measured ones.", "threshold_shift_of_all_cells_V": {"mean": -0.756, "standard_error": 0.068, "cells": 127, "mean_from_the_stack_with_no_layer": -0.495}, "r2SCAN": {"vacuum_step_hafnia_less_silica_eV": -1.121, "slab_gap_eV": 3.257, "highest_filled_state_shares": {"O": 0.94, "Si": 0.0, "Hf": 0.04, "Po": 0.02, "Dy": 0.0}, "lowest_empty_state_shares": {"O": 0.47, "Si": 0.02, "Hf": 0.02, "Po": 0.47, "Dy": 0.02}, "threshold_shift_V": -0.803, "largest_force_left_eV_per_angstrom": 0.601, "dopants": {"Dy": {"effective_coordination_number": 6.3, "oxygen_bond_angstrom": 2.308, "share_of_its_oxygens_on_Si": 0.42, "share_of_its_oxygens_on_Hf": 0.58}, "Po": {"effective_coordination_number": 4.43, "oxygen_bond_angstrom": 2.135, "share_of_its_oxygens_on_Si": 0.27, "share_of_its_oxygens_on_Hf": 0.58}}, "Si_O_Si_bridges": 40, "oxygens_on_one_Si": 16, "O_O_bonds": 0}, "structure_from_the_learned_potentials": {"cell_angstrom": [10.5, 10.5, 29.0], "elements": "O O O O O Si O Si O O O O Si O Si O Si O Si O O O O Si O Si Si Si O Si O O O Si O Si Si O Si Si O O Si O O Si O Si O O O O O O O Si Si O O O O Si O O O O O O Si O O Si O O O O Hf O Hf Hf Hf Hf O O O O O O O Hf O O O O O O Hf O Hf Hf O O O O O O Hf O O O O Hf O Hf O O O Hf O Hf O O O O Hf O O O O O Hf Hf Hf O O Hf Hf O O Hf O Hf Hf Hf Po O O O Dy O O O Po Po O Po Po O O O O O Dy O Po O O", "tags": "11101000101010011001111111101001000111111101001000110011101000000100001011211122222121222121112122121111212211212121222222112212221211111211211211111111111111111111111", "positions_angstrom": [[8.106, 9.676, 10.446], [2.463, 7.689, 9.649], [5.947, 5.432, 11.38], [7.817, 4.798, 7.832], [1.481, 5.39, 10.29], [1.522, 1.25, 6.081], [5.402, 3.393, 7.575], [4.64, 0.647, 6.212], [2.057, 5.134, 14.648], [2.52, 8.545, 5.261], [4.165, 4.78, 9.578], [1.077, 5.396, 6.562], [4.442, 0.526, 9.288], [9.558, 6.74, 7.793], [8.636, 4.002, 6.676], [9.504, 0.959, 9.121], [2.056, 6.771, 10.881], [3.071, 0.876, 5.967], [10.462, 2.067, 8.435], [3.447, 6.386, 11.634], [2.543, 9.585, 12.209], [7.72, 6.645, 9.826], [8.91, 2.257, 16.55], [0.331, 4.278, 10.48], [3.484, 1.52, 12.493], [0.986, 9.143, 12.207], [6.618, 9.562, 11.11], [1.106, 8.886, 5.978], [0.33, 3.945, 12.11], [4.436, 5.568, 5.58], [0.708, 10.421, 5.518], [0.641, 2.915, 9.661], [4.964, 9.688, 5.579], [10.241, 6.297, 6.374], [1.336, 2.779, 5.476], [0.893, 8.165, 18.623], [4.395, 5.189, 11.114], [6.209, 8.027, 11.327], [9.235, 3.292, 15.376], [9.342, 0.229, 10.563], [4.292, 1.968, 10.036], [9.504, 4.909, 9.821], [2.011, 4.146, 6.108], [0.269, 9.385, 13.637], [1.316, 8.785, 7.605], [4.153, 4.334, 8.06], [3.047, 10.201, 9.188], [5.995, 3.208, 6.051], [0.04, 7.7, 5.596], [4.352, 5.691, 7.201], [0.182, 9.92, 11.008], [3.579, 3.36, 16.265], [7.597, 3.036, 5.945], [9.241, 5.176, 5.706], [5.509, 10.208, 10.161], [4.516, 2.364, 11.609], [7.04, 6.635, 11.33], [9.753, 3.099, 7.417], [2.869, 8.862, 14.96], [5.626, 4.54, 5.186], [3.855, 8.33, 7.5], [4.02, 8.399, 5.87], [4.667, 7.1, 5.134], [5.421, 1.825, 5.447], [1.115, 1.322, 7.626], [7.884, 6.527, 12.707], [2.792, 3.655, 7.461], [5.012, 0.698, 7.797], [2.661, 8.774, 8.522], [3.067, 4.83, 5.066], [3.908, 3.869, 11.942], [8.626, 5.834, 8.762], [5.142, 6.623, 14.722], [0.173, 9.595, 18.811], [2.077, 1.937, 23.933], [2.122, 0.402, 20.321], [3.676, 9.963, 19.361], [8.378, 0.255, 14.63], [7.327, 8.334, 23.506], [2.075, 5.748, 22.41], [0.326, 8.335, 23.508], [0.327, 3.084, 23.508], [7.327, 6.861, 22.118], [8.93, 0.544, 20.312], [0.326, 9.586, 21.923], [4.856, 8.244, 18.851], [0.327, 1.613, 22.118], [5.578, 7.189, 23.932], [0.327, 4.336, 21.925], [7.313, 9.933, 19.662], [9.074, 9.628, 23.879], [3.66, 6.41, 17.197], [2.116, 5.661, 20.302], [0.284, 2.916, 14.914], [9.075, 1.937, 23.932], [5.517, 5.997, 20.226], [3.827, 8.334, 23.509], [7.325, 1.612, 22.118], [3.942, 5.397, 15.563], [5.576, 5.748, 22.41], [5.816, 4.454, 15.785], [0.969, 4.469, 17.699], [9.746, 2.935, 19.664], [6.784, 6.672, 17.306], [2.076, 7.188, 23.934], [3.195, 10.021, 17.407], [5.575, 0.499, 22.407], [9.076, 7.187, 23.933], [7.271, 4.257, 18.556], [7.861, 8.086, 19.587], [3.824, 4.334, 21.927], [0.344, 1.079, 19.576], [7.326, 9.585, 21.922], [3.725, 6.458, 19.244], [3.824, 9.584, 21.924], [1.214, 8.06, 16.972], [2.074, 9.629, 23.882], [2.076, 0.499, 22.408], [0.327, 6.862, 22.119], [9.076, 0.499, 22.407], [5.576, 1.938, 23.932], [5.576, 4.38, 23.884], [3.876, 4.343, 18.776], [8.98, 5.487, 20.28], [7.326, 3.084, 23.508], [3.826, 1.612, 22.119], [9.123, 4.833, 15.842], [3.826, 6.861, 22.122], [7.324, 4.335, 21.925], [2.073, 4.379, 23.885], [7.71, 2.866, 19.851], [9.076, 5.748, 22.409], [7.589, 1.561, 13.05], [0.96, 1.421, 17.689], [2.566, 0.99, 14.788], [3.889, 2.987, 20.252], [7.305, 6.242, 19.319], [9.076, 4.377, 23.881], [6.944, 9.623, 17.558], [7.663, 0.727, 16.498], [5.577, 9.63, 23.881], [2.219, 2.914, 17.771], [0.349, 4.756, 19.684], [3.826, 3.084, 23.509], [3.78, 10.268, 13.676], [7.36, 1.387, 18.507], [5.483, 0.037, 20.245], [6.658, 10.262, 12.57], [0.356, 6.14, 16.305], [7.036, 8.347, 15.082], [3.789, 1.686, 18.668], [6.041, 2.35, 12.094], [8.658, 8.726, 13.81], [5.587, 8.211, 16.713], [2.362, 8.166, 19.391], [1.612, 10.007, 16.137], [5.493, 3.041, 17.223], [0.999, 7.541, 11.827], [0.13, 6.719, 18.668], [5.766, 2.78, 20.415], [6.039, 1.539, 15.812], [8.199, 3.136, 14.134], [7.343, 5.971, 14.916], [1.742, 2.973, 19.791], [1.713, 3.355, 13.566], [8.967, 1.323, 11.705], [9.4, 7.294, 15.04]]}, "structure_after_r2SCAN": {"cell_angstrom": [10.5, 10.5, 29.0], "elements": "O O O O O Si O Si O O O O Si O Si O Si O Si O O O O Si O Si Si Si O Si O O O Si O Si Si O Si Si O O Si O O Si O Si O O O O O O O Si Si O O O O Si O O O O O O Si O O Si O O O O Hf O Hf Hf Hf Hf O O O O O O O Hf O O O O O O Hf O Hf Hf O O O O O O Hf O O O O Hf O Hf O O O Hf O Hf O O O O Hf O O O O O Hf Hf Hf O O Hf Hf O O Hf O Hf Hf Hf Po O O O Dy O O O Po Po O Po Po O O O O O Dy O Po O O", "tags": "11101000101010011001111111101001000111111101001000110011101000000100001011211122222121222121112122121111212211212121222222112212221211111211211211111111111111111111111", "positions_angstrom": [[8.034, 9.621, 10.359], [2.512, 7.669, 9.635], [5.919, 5.346, 11.338], [7.817, 4.798, 7.832], [1.484, 5.356, 10.218], [1.522, 1.25, 6.081], [5.402, 3.393, 7.575], [4.64, 0.647, 6.212], [1.977, 4.911, 14.15], [2.52, 8.545, 5.261], [4.124, 4.722, 9.585], [1.077, 5.396, 6.562], [4.403, 0.515, 9.273], [9.558, 6.74, 7.793], [8.636, 4.002, 6.676], [9.477, 0.988, 9.14], [2.058, 6.725, 10.827], [3.071, 0.876, 5.967], [10.462, 2.067, 8.435], [3.429, 6.336, 11.611], [2.496, 9.625, 12.027], [7.631, 6.648, 9.715], [8.739, 1.957, 16.272], [0.305, 4.28, 10.43], [3.508, 1.48, 12.606], [0.964, 9.092, 12.091], [6.56, 9.483, 11.037], [1.106, 8.886, 5.978], [0.259, 3.939, 12.033], [4.436, 5.568, 5.58], [0.708, 10.421, 5.518], [0.652, 2.923, 9.634], [4.964, 9.688, 5.579], [10.241, 6.297, 6.374], [1.336, 2.779, 5.476], [0.828, 7.497, 18.22], [4.36, 5.121, 11.114], [6.133, 7.946, 11.256], [9.094, 3.106, 15.241], [9.26, 0.19, 10.546], [4.226, 1.92, 10.078], [9.472, 4.934, 9.834], [2.011, 4.146, 6.108], [0.289, 9.248, 13.538], [1.316, 8.785, 7.605], [4.153, 4.334, 8.06], [2.999, 10.218, 9.156], [5.995, 3.208, 6.051], [0.04, 7.7, 5.596], [4.352, 5.691, 7.201], [0.102, 9.844, 10.929], [3.384, 3.051, 15.621], [7.597, 3.036, 5.945], [9.241, 5.176, 5.706], [5.43, 10.138, 10.124], [4.496, 2.295, 11.649], [6.977, 6.569, 11.205], [9.753, 3.099, 7.417], [2.904, 8.44, 14.578], [5.626, 4.54, 5.186], [3.855, 8.33, 7.5], [4.02, 8.399, 5.87], [4.667, 7.1, 5.134], [5.421, 1.825, 5.447], [1.115, 1.322, 7.626], [7.956, 6.418, 12.473], [2.792, 3.655, 7.461], [5.012, 0.698, 7.797], [2.661, 8.774, 8.522], [3.067, 4.83, 5.066], [3.879, 3.816, 11.976], [8.626, 5.834, 8.762], [5.148, 6.363, 14.361], [0.213, 8.988, 18.258], [1.953, 1.233, 23.379], [2.096, -0.123, 19.772], [3.572, 9.13, 19.001], [8.51, -0.076, 14.458], [7.203, 7.63, 22.952], [1.952, 5.044, 21.857], [0.203, 7.631, 22.955], [0.203, 2.38, 22.954], [7.203, 6.157, 21.564], [8.937, -0.216, 19.781], [0.202, 8.882, 21.37], [4.826, 7.558, 18.458], [0.204, 0.909, 21.564], [5.454, 6.485, 23.378], [0.203, 3.632, 21.372], [7.199, 9.444, 19.172], [8.951, 8.924, 23.326], [3.678, 5.913, 16.729], [2.032, 4.929, 19.761], [0.204, 2.965, 14.829], [8.952, 1.233, 23.378], [5.46, 5.356, 19.711], [3.704, 7.63, 22.955], [7.202, 0.908, 21.564], [3.9, 5.046, 15.023], [5.452, 5.044, 21.856], [5.711, 4.088, 15.326], [0.95, 3.945, 17.21], [9.589, 2.275, 19.142], [6.704, 6.246, 16.79], [1.952, 6.484, 23.38], [3.122, 9.337, 17.108], [5.452, -0.205, 21.854], [8.953, 6.483, 23.38], [6.921, 3.756, 17.912], [7.81, 7.591, 19.027], [3.701, 3.63, 21.373], [0.254, 0.499, 19.048], [7.202, 8.881, 21.368], [3.664, 5.762, 18.779], [3.701, 8.88, 21.371], [1.289, 7.353, 16.615], [1.95, 8.925, 23.328], [1.952, -0.205, 21.855], [0.203, 6.158, 21.565], [8.953, -0.205, 21.853], [5.452, 1.234, 23.379], [5.452, 3.676, 23.33], [3.876, 3.729, 18.204], [8.699, 4.686, 19.632], [7.202, 2.38, 22.955], [3.703, 0.908, 21.565], [8.904, 4.59, 15.847], [3.702, 6.156, 21.568], [7.2, 3.631, 21.371], [1.95, 3.675, 23.331], [7.575, 2.615, 19.393], [8.953, 5.044, 21.856], [7.441, 1.381, 13.137], [0.781, 0.806, 17.12], [2.441, 0.57, 14.809], [3.73, 2.192, 19.666], [7.18, 5.814, 18.743], [8.952, 3.673, 23.328], [6.724, 9.221, 17.137], [7.575, 0.338, 16.185], [5.453, 8.926, 23.328], [2.09, 2.282, 17.054], [0.256, 4.09, 19.115], [3.703, 2.379, 22.956], [3.721, 10.058, 13.591], [7.285, 0.934, 18.17], [5.315, -0.511, 19.731], [6.562, 10.131, 12.509], [0.311, 5.615, 15.843], [7.014, 8.038, 14.747], [3.705, 1.261, 17.883], [6.028, 2.282, 12.069], [8.67, 8.446, 13.596], [5.43, 7.746, 16.234], [2.269, 7.451, 19.055], [1.485, 9.374, 15.852], [5.324, 2.721, 16.813], [0.976, 7.484, 11.737], [-0.024, 6.122, 18.316], [5.62, 2.205, 19.823], [6.179, 1.155, 15.14], [8.164, 3.107, 13.919], [7.325, 5.63, 14.58], [1.606, 2.346, 19.128], [1.573, 3.105, 13.347], [8.872, 1.173, 11.759], [9.413, 6.985, 14.73]]}, "notes_on_the_results": {"known_limit": "Where our DFT code holds a lanthanide's 4f shell in the core, it uses pslibrary's PAW files with an added f projector. That projector was set by agreement with VASP, so a repeat in VASP isn't wholly independent. "}, "run_times": ["melt and quench of 2 cells with the learned potential PET-MAD, 64 runs (167 atoms): 2,096 to 4,806 s each on 4 vCPUs (AMD EPYC, Intel Xeon).", "r²SCAN relaxation in our DFT code, 128 runs (167 atoms): 538 to 2,374 s each on 16 vCPUs (AMD EPYC, Intel Xeon).", "HSE06 single point in our DFT code, 4 runs (167 atoms): 766 to 1,958 s each on 16 vCPUs (AMD EPYC, Intel Xeon)."]}